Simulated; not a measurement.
{"material": "amorphous SiO₂/largely crystalline HfO₂ with an oxide layer of 75% Lu and 25% Al", "family": "dipole layers between amorphous silica and largely crystalline hafnia", "design": {"dopant": "Al", "codopant": "Lu", "share": 75}, "added_cations_1e14_per_cm2": {"Al": 1.81, "Lu": 5.44}, "method": "Learned potentials made this structure. NEP89 quenched the two films, and PET-MAD relaxed them, and then, with every mass set to 25 u, melted the middle of the stack at 5000 K, held it at 3200 K for 4.5 ps, cooled it to 1400 K in 9 ps and then to 100 K, and relaxed it. r²SCAN at 500 eV (PAW, Γ point, dipole correction) then relaxed it for up to 12 steps, towards 0.12 eV/Å. Atoms tagged 0 stayed where the potentials put them, and those tagged 2 moved as one body. The undoped stacks' and crystalline oxides' values were calculated beforehand in the DFT code, with the same PAW files. A threshold shift is the vacuum step of a blank, which is the same stack with a layer of HfO₂, less this stack's.", "check_against_measurements": "This method missed its check: for six elements, differences between mean shifts were 0.32 V off, where 0.25 was allowed and predicting no change gives 0.44. That supports a large change's direction, and not its size. The other quantities are unchecked. Measured with Al alone, in other stacks: +40 mV for each 10¹⁴/cm² (Suarez-Segovia et al., IEEE Electron Device Letters), and +0.12 V for 0.56 nm of its oxide (Zheng et al., IEEE Transactions on Electron Devices, 2022). No measured shift was compared for Lu.", "limits": "There is no silicon channel, gate metal or fixed charge, and the layer was put at the interface by hand. The potentials have no explicit long-range electrostatics. PET-MAD's energies favour large dipoles more than r²SCAN's do, so it probably exaggerates differences between layers. The slab's free faces can set its gap. The melt's height is fixed by an assumed volume for each oxide, which the added thickness mostly repeats.", "note": "This is one small glass. Its step scatters from glass to glass by 0.6 to 1.2 V, depending on the layer, so only the mean of many is a prediction. A state's shares are as the DFT code divides it among the atoms, and another division would give other shares.", "zero_of_the_shifts": "The blank only adds HfO₂ to HfO₂, which should shift nothing, yet its vacuum step lies 0.26 ± 0.05 V from that of the stack with no layer, for an unknown cause. So the zero of these shifts is unsure by about that much, and those from the blank were mostly more negative than the measured ones. This layer's mean shift is negative from the blank and positive from the stack with no layer, so the calculation doesn't show which way it moves a threshold.", "threshold_shift_of_all_cells_V": {"mean": -0.116, "standard_error": 0.075, "cells": 128, "mean_from_the_stack_with_no_layer": 0.149}, "r2SCAN": {"vacuum_step_hafnia_less_silica_eV": -0.516, "slab_gap_eV": 4.397, "highest_filled_state_shares": {"O": 0.94, "Si": 0.01, "Hf": 0.04, "Lu": 0.01, "Al": 0.0}, "lowest_empty_state_shares": {"O": 0.41, "Si": 0.0, "Hf": 0.57, "Lu": 0.01, "Al": 0.0}, "threshold_shift_V": -0.218, "largest_force_left_eV_per_angstrom": 0.076, "dopants": {"Al": {"effective_coordination_number": 4.4, "oxygen_bond_angstrom": 1.813, "share_of_its_oxygens_on_Si": 0.44, "share_of_its_oxygens_on_Hf": 0.56}, "Lu": {"effective_coordination_number": 5.16, "oxygen_bond_angstrom": 2.199, "share_of_its_oxygens_on_Si": 0.52, "share_of_its_oxygens_on_Hf": 0.43}}, "Si_O_Si_bridges": 41, "oxygens_on_one_Si": 14, "O_O_bonds": 0}, "structure_from_the_learned_potentials": {"cell_angstrom": [10.5, 10.5, 29.0], "elements": "O O Si O O O O O O O Si O O O Si Si O O Si Si O O Si Si O O Si O Si Si O Si Si Si Si Si O Si Si O Si O Si O O O O O Si O O O O O O Si O O O O O O O Si O O Si O O O O O O Hf Hf Hf O O O Hf O O O O O Hf O O O Hf Hf Hf O O O Hf O O O O O Hf O O O O O O O Hf O O O O Hf O Hf O O Hf Hf O O O Hf O O O O O Hf O Hf Hf Hf Hf O Hf O O O Hf O Hf O O O Lu O Lu Lu Lu O Lu O Al Lu O Al O O O O O", "tags": "10100010110100101111011010000011100011111111101011110000100000100001011122112221211122111112122221211212212122121111121221112222222111121112222111111111111111111111", "positions_angstrom": [[8.52, 8.715, 10.207], [10.096, 2.97, 6.231], [0.507, 10.125, 11.523], [10.276, 7.886, 8.354], [8.275, 9.634, 7.711], [0.673, 5.413, 7.473], [8.672, 5.269, 10.31], [6.567, 9.819, 5.566], [0.633, 5.94, 9.763], [1.504, 0.836, 12.12], [7.968, 6.648, 6.58], [6.112, 2.979, 13.661], [10.433, 0.871, 7.776], [6.603, 4.826, 8.572], [7.148, 3.151, 12.415], [10.237, 1.318, 6.221], [1.515, 9.33, 16.81], [7.441, 1.639, 11.823], [8.073, 0.363, 12.7], [1.857, 4.562, 11.63], [8.426, 7.992, 5.724], [3.786, 1.999, 11.298], [5.017, 9.332, 16.212], [3.906, 7.888, 8.13], [8.63, 3.741, 13.009], [9.047, 0.356, 5.596], [1.273, 0.52, 8.606], [5.052, 3.951, 6.75], [8.095, 9.594, 6.098], [8.754, 8.41, 8.663], [3.435, 1.313, 13.827], [4.416, 8.742, 11.11], [3.212, 2.626, 9.919], [2.573, 0.771, 6.067], [4.541, 2.48, 7.201], [5.128, 10.182, 6.231], [4.411, 7.655, 12.258], [8.992, 5.189, 13.954], [7.202, 8.41, 11.121], [6.791, 6.817, 10.819], [7.07, 5.308, 10.16], [3.589, 9.983, 11.74], [3.165, 0.904, 12.308], [2.826, 4.15, 10.364], [2.052, 3.587, 12.927], [2.347, 10.496, 7.502], [9.59, 7.108, 16.567], [4.578, 6.407, 7.981], [10.076, 4.669, 9.9], [0.341, 3.905, 11.134], [5.905, 9.238, 10.66], [6.57, 4.152, 11.238], [7.896, 7.128, 8.149], [5.435, 1.147, 6.913], [3.135, 2.264, 6.405], [9.962, 4.317, 7.193], [7.612, 9.298, 12.474], [4.354, 2.448, 8.808], [2.32, 7.533, 7.891], [6.473, 6.124, 6.223], [8.878, 5.3, 6.47], [1.109, 0.936, 5.386], [3.8, 8.373, 9.658], [0.96, 6.769, 8.366], [9.624, 3.639, 8.64], [4.681, 8.892, 7.116], [5.628, 5.337, 7.374], [1.902, 1.848, 9.34], [3.78, 10.468, 5.307], [9.65, 0.444, 12.079], [10.283, 4.663, 14.886], [0.782, 10.113, 9.9], [5.756, 5.499, 21.682], [7.011, 1.997, 23.264], [8.428, 3.686, 18.073], [5.935, 2.062, 19.631], [8.479, 5.502, 21.869], [5.757, 1.998, 21.682], [5.719, 0.249, 23.638], [0.745, 6.179, 16.205], [5.717, 7.254, 23.638], [9.734, 0.547, 20.074], [8.167, 3.248, 16.125], [4.452, 9.501, 17.814], [0.464, 3.75, 23.63], [9.595, 7.25, 22.157], [5.058, 3.183, 16.036], [7.277, 9.058, 18.037], [3.74, 9.388, 15.19], [1.135, 8.817, 18.545], [8.51, 7.392, 18.264], [7.013, 8.996, 23.264], [7.08, 3.762, 19.603], [3.231, 2.001, 21.878], [5.76, 8.995, 21.68], [9.594, 3.75, 22.156], [0.465, 0.249, 23.631], [7.042, 7.23, 19.745], [8.481, 8.999, 21.87], [4.524, 0.146, 20.094], [7.632, 5.62, 14.618], [4.343, 7.252, 22.168], [10.218, 4.755, 17.683], [8.161, 7.248, 23.687], [2.906, 3.75, 23.69], [4.572, 7.28, 20.008], [5.718, 3.752, 23.639], [2.338, 1.872, 16.886], [8.158, 3.75, 23.682], [1.756, 8.999, 23.264], [9.858, 3.689, 19.986], [0.464, 7.25, 23.631], [1.476, 6.762, 18.184], [7.24, 1.808, 17.901], [5.82, 5.535, 19.523], [2.175, 4.485, 16.356], [0.667, 1.92, 19.581], [0.507, 5.494, 21.674], [4.591, 3.782, 20.024], [1.757, 5.498, 23.262], [7.013, 5.5, 23.263], [9.796, 6.865, 19.797], [9.925, 1.945, 17.949], [7.456, 5.572, 17.825], [9.594, 0.251, 22.158], [3.229, 9.002, 21.878], [2.905, 0.25, 23.693], [3.23, 5.501, 21.876], [0.504, 1.998, 21.676], [8.16, 0.248, 23.685], [4.345, 0.251, 22.169], [4.448, 1.882, 18.276], [6.72, 1.962, 15.566], [8.434, 0.233, 18.566], [5.815, 8.905, 19.581], [4.346, 3.752, 22.167], [1.889, 3.616, 19.11], [3.515, 3.626, 17.71], [4.742, 5.246, 17.816], [0.506, 8.995, 21.676], [8.477, 1.999, 21.87], [1.758, 1.999, 23.262], [2.903, 7.25, 23.691], [0.601, 5.307, 19.472], [5.495, 7.792, 15.921], [9.747, 9.139, 18.344], [4.45, 5.51, 14.531], [0.1, 2.467, 12.981], [7.979, 0.91, 14.206], [3.746, 7.423, 14.196], [6.043, 5.68, 15.967], [0.505, 3.021, 16.313], [0.684, 8.72, 12.226], [2.149, 0.354, 15.462], [5.928, 0.146, 15.946], [0.724, 7.096, 12.934], [4.012, 3.517, 14.183], [7.023, 0.249, 19.94], [3.593, 0.397, 18.613], [9.672, 6.309, 13.008], [1.543, 7.126, 14.56], [0.525, 1.598, 14.769], [1.893, 6.076, 12.09], [1.912, 0.228, 19.178]]}, "structure_after_r2SCAN": {"cell_angstrom": [10.5, 10.5, 29.0], "elements": "O O Si O O O O O O O Si O O O Si Si O O Si Si O O Si Si O O Si O Si Si O Si Si Si Si Si O Si Si O Si O Si O O O O O Si O O O O O O Si O O O O O O O Si O O Si O O O O O O Hf Hf Hf O O O Hf O O O O O Hf O O O Hf Hf Hf O O O Hf O O O O O Hf O O O O O O O Hf O O O O Hf O Hf O O Hf Hf O O O Hf O O O O O Hf O Hf Hf Hf Hf O Hf O O O Hf O Hf O O O Lu O Lu Lu Lu O Lu O Al Lu O Al O O O O O", "tags": "10100010110100101111011010000011100011111111101011110000100000100001011122112221211122111112122221211212212122121111121221112222222111121112222111111111111111111111", "positions_angstrom": [[8.536, 8.655, 10.211], [10.096, 2.97, 6.231], [0.505, 9.991, 11.433], [10.276, 7.886, 8.354], [8.275, 9.634, 7.711], [0.673, 5.413, 7.473], [8.662, 5.211, 10.316], [6.567, 9.819, 5.566], [0.623, 5.942, 9.767], [1.506, 0.675, 12.032], [7.968, 6.648, 6.58], [6.044, 2.716, 13.496], [10.433, 0.871, 7.776], [6.603, 4.826, 8.572], [7.072, 2.928, 12.259], [10.237, 1.318, 6.221], [1.602, 8.762, 16.776], [7.366, 1.418, 11.647], [8.068, 0.207, 12.543], [1.874, 4.443, 11.6], [8.426, 7.992, 5.724], [3.788, 1.841, 11.282], [4.994, 8.981, 15.821], [3.906, 7.888, 8.13], [8.582, 3.501, 12.768], [9.047, 0.356, 5.596], [1.273, 0.52, 8.606], [5.052, 3.951, 6.75], [8.095, 9.594, 6.098], [8.754, 8.41, 8.663], [3.346, 1.081, 13.827], [4.475, 8.67, 11.036], [3.232, 2.547, 9.936], [2.573, 0.771, 6.067], [4.541, 2.48, 7.201], [5.128, 10.182, 6.231], [4.536, 7.458, 12.034], [9.015, 4.896, 13.714], [7.199, 8.291, 11.082], [6.802, 6.718, 10.798], [7.064, 5.215, 10.155], [3.652, 9.824, 11.792], [3.15, 0.741, 12.288], [2.879, 4.071, 10.366], [2.016, 3.408, 12.841], [2.347, 10.496, 7.502], [9.61, 6.684, 16.227], [4.578, 6.407, 7.981], [10.077, 4.659, 9.901], [0.363, 3.85, 11.084], [5.951, 9.157, 10.544], [6.534, 3.997, 11.13], [7.896, 7.128, 8.149], [5.435, 1.147, 6.913], [3.135, 2.264, 6.405], [9.962, 4.317, 7.193], [7.586, 9.138, 12.447], [4.354, 2.448, 8.808], [2.32, 7.533, 7.891], [6.473, 6.124, 6.223], [8.878, 5.3, 6.47], [1.109, 0.936, 5.386], [3.762, 8.441, 9.613], [0.96, 6.769, 8.366], [9.624, 3.639, 8.64], [4.681, 8.892, 7.116], [5.628, 5.337, 7.374], [1.894, 1.825, 9.353], [3.78, 10.468, 5.307], [9.632, 0.292, 11.919], [10.311, 4.218, 14.563], [0.801, 10.02, 9.822], [5.69, 5.051, 21.245], [6.945, 1.549, 22.827], [8.401, 3.28, 17.724], [5.902, 1.557, 19.211], [8.414, 5.053, 21.432], [5.691, 1.55, 21.245], [5.653, -0.2, 23.202], [0.748, 5.794, 15.961], [5.652, 6.806, 23.201], [9.669, 0.082, 19.659], [8.032, 3.021, 15.807], [4.441, 9.15, 17.404], [0.398, 3.302, 23.193], [9.53, 6.802, 21.72], [5.069, 2.93, 15.898], [7.227, 8.633, 17.594], [3.68, 9.036, 14.835], [1.013, 8.291, 18.493], [8.479, 7.024, 17.898], [6.947, 8.548, 22.827], [6.998, 3.31, 19.204], [3.166, 1.552, 21.441], [5.694, 8.547, 21.243], [9.528, 3.302, 21.719], [0.399, -0.199, 23.194], [7.04, 6.876, 19.392], [8.415, 8.551, 21.433], [4.446, -0.262, 19.642], [7.674, 5.401, 14.35], [4.278, 6.804, 21.731], [10.235, 4.316, 17.296], [8.095, 6.8, 23.25], [2.84, 3.302, 23.253], [4.537, 6.866, 19.593], [5.652, 3.304, 23.202], [2.221, 1.034, 16.884], [8.093, 3.302, 23.245], [1.69, 8.55, 22.827], [9.786, 3.266, 19.581], [0.398, 6.801, 23.194], [1.513, 6.228, 17.889], [7.209, 1.384, 17.491], [5.885, 5.172, 19.146], [2.373, 3.886, 15.962], [0.657, 1.373, 19.178], [0.441, 5.046, 21.237], [4.496, 3.386, 19.56], [1.692, 5.049, 22.825], [6.947, 5.052, 22.826], [9.881, 6.556, 19.384], [9.858, 1.505, 17.58], [7.47, 5.196, 17.527], [9.528, -0.198, 21.721], [3.163, 8.554, 21.441], [2.839, -0.198, 23.256], [3.164, 5.053, 21.439], [0.438, 1.55, 21.239], [8.094, -0.2, 23.248], [4.279, -0.198, 21.732], [4.432, 1.455, 17.886], [6.653, 1.656, 15.317], [8.392, -0.202, 18.126], [5.717, 8.52, 19.131], [4.28, 3.304, 21.73], [1.808, 3.136, 18.675], [3.675, 3.307, 17.539], [4.75, 4.994, 17.498], [0.44, 8.547, 21.239], [8.411, 1.551, 21.433], [1.692, 1.551, 22.825], [2.838, 6.802, 23.254], [0.596, 4.813, 19.112], [5.46, 7.442, 15.529], [9.714, 8.741, 17.92], [4.481, 5.19, 14.2], [0.059, 2.314, 12.936], [8.061, 0.774, 14.034], [3.711, 7.06, 13.872], [6.05, 5.326, 15.63], [0.665, 2.567, 16.171], [0.683, 8.584, 12.153], [1.951, -0.285, 15.254], [5.91, -0.222, 15.523], [0.708, 6.935, 12.809], [3.803, 3.252, 14.184], [6.985, -0.205, 19.515], [3.389, 0.018, 18.12], [9.73, 6.048, 12.829], [1.505, 6.902, 14.422], [0.519, 1.223, 14.606], [1.99, 5.963, 12.057], [1.838, -0.328, 19.061]]}, "run_times": ["melt and quench of 2 cells with the learned potential PET-MAD, 64 runs (164 atoms): 2,341 to 5,345 s each on 4 vCPUs (AMD EPYC, Intel Xeon).", "r²SCAN relaxation, 128 runs (164 atoms): 129 to 1,800 s each on 16 vCPUs (AMD EPYC, Intel Xeon).", "HSE06 single point, 4 runs (164 atoms): 453 to 1,175 s each on 16 vCPUs (AMD EPYC, Intel Xeon)."]}